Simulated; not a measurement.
{"formula": "AgScF4", "space_group": "Cmmm", "property": "relaxed structure and formation energy", "method": {"name": "r²SCAN", "program": "dft", "known_error": "On oxides and halides in our tests, it missed measured formation enthalpies by 0.07 eV per atom and volumes by 1% on average. Its competing phases and elements may have used any of our builds. Put on one zero, their energies agreed within 0.13 meV per atom in nine of ten, but about one magnetic run in fifty ended in another state."}, "notes": ["A learned potential took the relaxation's first steps, and DFT finished it. No distortion of lower symmetry was looked for, except any that an order of spins or orbitals brings, so the crystal may be unstable against one.", "The hull is built from a list of measured and predicted phases of these elements, in the same method. Most of those were relaxed by a learned potential and then loosely by DFT, which in a few left the potential's cell as it was.", "In our tests the cohesive energies of 22 transition metals missed by 0.4 eV per atom on average, and a compound carries its elements' errors in proportion.", "A label such as F1 counts that element's sites, in the structure's order.", "The formation energy is relative to fcc Ag, hcp Sc (ferromagnetic in r²SCAN, unlike the real metal; the moments lower that metal by about 40 meV per Sc atom) and F₂ molecules.", "Our list of phases has no other structure of this formula, so none was compared.", "r²SCAN puts Cu's and Ag's filled d levels too high, so such a compound's gap is typically 1 to 2 eV too narrow, and can close."], "values": {"formation_energy_eV_per_atom": -3.158, "energy_above_hull_meV_per_atom": 75, "cohesive_energy_eV_per_atom": 4.89, "band_gap_eV": 3.07, "gap_is_direct": false, "least_direct_gap_eV": 3.24, "density_g_per_cm3": 4.09, "volume_Å3_per_atom": 15.47, "magnetic_order": "none", "dimensions_of_bonding": 3, "is_polar": false, "nearest_neighbours_Å": {"Sc–F": 1.96, "Ag–F": 2.4}, "neighbours": {"Ag": "6 F (4 at 2.40 and 2 at 2.54 Å) [AgF₆ octahedron, angles 85 to 95°]", "Sc": "6 F (2 at 1.96 and 4 at 2.07 Å) [ScF₆ octahedron, angles 76 to 104°]", "F1": "1 Sc at 1.96 Å and 2 Ag at 2.40 Å", "F2": "2 Sc at 2.07 Å (104° apart) and 1 Ag at 2.54 Å"}, "shortest_distances_of_other_pairs_Å": {"Ag–Ag": 3.25, "Sc–Sc": 3.25}, "lowest_mixture_of_other_formulas": [{"formula": "Ag2ScF5", "space_group": "Pnma", "share_of_atoms": 0.667, "formation_energy_eV_per_atom": -2.72, "structure_is_by_analogy": true}, {"formula": "ScF3", "space_group": "Pm-3m", "share_of_atoms": 0.333, "formation_energy_eV_per_atom": -4.256, "structure_is_from": "the Materials Project"}], "energy_above_that_mixture_meV_per_atom": 75}, "structure": {"cell": {"a": 7.469, "b": 7.647, "c": 3.251}, "sites": [["Ag", "2a", 0, 0, 0], ["Sc", "2c", 0.5, 0, 0.5], ["F", "4h", 0.2371, 0, 0.5], ["F", "4i", 0, 0.3325, 0]], "relaxed_in": "r²SCAN", "before_relaxation": {"source": "a calculated one from the Alexandria database", "space_group": "Cmmm", "cell": {"a": 7.556, "b": 7.897, "c": 3.29}, "sites": [["Ag", "2a", 0, 0, 0], ["Sc", "2c", 0.5, 0, 0.5], ["F", "4h", 0.2374, 0, 0.5], ["F", "4i", 0, 0.3363, 0]]}}, "notes_on_the_results": {"notes": ["Through its 6 F, Ag shares edges with 2 Ag, and corners with 8 Sc. Through its 6 F, Sc shares edges with 2 Sc, and corners with 8 Ag.", "No moments survive from a start with parallel spins.", "The band gap is indirect, from the zone-boundary point k = (0, 0, 0.5) to Γ. The least direct gap lies at Γ. Here k is in the reciprocal axes of the conventional cell."]}, "run_times": {"relaxation_and_ground_state": ["The learned potential PET-MAD, first guess at the structure, which DFT may not use (6 atoms): 10 s on 4 vCPUs (AMD EPYC).", "r²SCAN single point (6 atoms, 90 k-points, spin-polarised): 9 s on 4 vCPUs (Intel Xeon).", "r²SCAN relaxation, 2 runs (6 atoms): 13 s (90 k-points, 8 steps) and 13 s (400 k-points, 2 steps) on 4 vCPUs (Intel Xeon).", "r²SCAN single point with band energies, 2 runs (6 atoms, 90 k-points): 5 s (bands at 15 k-points) and 11 s (bands at 121 k-points) on 4 vCPUs (Intel Xeon).", "Together these used 4.1 vCPU-minutes."]}}